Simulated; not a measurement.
{"formula": "CuAuGa2O4", "space_group": "P-6m2", "property": "point defect", "of": {"defect": "Cr on Cu's site"}, "method": {"name": "r²SCAN supercell at one k-point, searched from several starting structures in PBEsol, corrected for its size, and set against HSE06's band edges", "program": "VASP 6.6.1, with our DFT code for the band edges and the permittivity, and pydefect 0.10.1 for the correction", "known_error": "Twenty-nine levels of Ti to Cu, nearly all in tetrahedral semiconductors, were 0.2 eV from measured ones on average, but both in gaps of over 3.5 eV were 0.8 too high; formation energies were 0.5 eV off for Schottky and Frenkel pairs, nearly all in halides, and a like calculation of neutral oxygen vacancies was 0.8 eV off."}, "notes": ["Charges from +3 to −1 were calculated, in a supercell of 96 atoms whose images lie 10.3 Å apart. There, at one mean-value k-point, away from Γ, VASP relaxed 26 defect structures with PBEsol, and then, with r²SCAN, the best at each charge that the defect held. A relaxation stops, often at its first step in the second functional, once it is predicted to gain under 4 meV more in the first or 8 meV in the second, and that gain is counted. One that runs out of steps may have up to 50 meV left. The size correction (after Kumagai and Oba) uses a static permittivity of 8.1 to 12.3 by axis.", "Only the nearest neighbours are listed, so longer bonds may be left out.", "The remaining notes are on the crystal's structure and ground state.", "r²SCAN binds monovalent Cu in oxides too weakly against divalent Cu and the metal, by about 0.1 eV for each Cu atom in our test against measurement. So it makes Cu₂O unstable against CuO and Cu, though the real one is stable.", "r²SCAN puts Cu's and Ag's filled d levels too high, so such a compound's gap is typically 0.8 to 1.5 eV too narrow, and can close."], "caution": "Some of these results are doubtful; see the notes after them.", "values": {"host_band_gap_eV": 1.49, "stable_charges": [1, 0], "transition_levels": [{"charges": "+1/0", "above_valence_band_eV": 0.78, "below_conduction_band_eV": 0.71}], "formation_energy_with_fermi_level_at_valence_band_top_eV": {"+1": 2.98, "0": 3.76}, "formation_energy_with_fermi_level_in_mid_gap_eV": 3.73, "growth_for_these_energies": {"favours_the_defect": "most", "chemical_potentials_from_elements_at_0_K_eV": {"Cr": -4.1, "Cu": -0.14}, "in_equilibrium_with": ["the phases into which the crystal would decompose, in its place", "solid CuO from the Materials Project", "solid CuCrO₂ from the Materials Project"]}, "unpaired_electrons": {"+1": 4, "0": 5}, "capture_of_a_carrier": {"charge_before": 0, "captures": "hole", "zero_phonon_line_eV": 0.78, "relaxation_energy_eV": 0.2, "mean_phonon_energy_meV": 76, "huang_rhys_factor": 2.6, "classical_barrier_to_nonradiative_capture_eV": 0.42, "emission_peak_if_radiative_eV": 0.58, "emission_width_at_300_K_eV": 0.31}}, "structure": {"cell": {"a": 2.986, "c": 11.879}, "sites": [["Cu", "1a", 0, 0, 0], ["Au", "1d", "1/3", "2/3", 0.5], ["Ga", "2i", "2/3", "1/3", 0.2402], ["O", "2g", 0, 0, 0.1556], ["O", "2h", "1/3", "2/3", 0.3236]], "relaxed_in": "r²SCAN", "starting_structure": "a calculated one from the Open Quantum Materials Database"}, "ground_state": {"method": "r²SCAN", "program": "our DFT code", "energy_above_hull_meV_per_atom": 77, "magnetic_order": "none"}, "notes_on_the_results": {"notes": ["Aligned by the mean electrostatic potential, HSE06's valence-band top lies 0.51 eV below r²SCAN's, and its conduction-band bottom 0.31 eV above r²SCAN's, whose gap is 0.67 eV with the supercell's settings. These values leave out spin–orbit coupling, which narrows the ground state's gap by 0.09 eV. Unless it is said below, a deep level stays put while those edges move, so its depth changes by that edge's shift.", "At a charge of +1, with four unpaired electrons and 95% of the atoms' spin on one Cr, it has 2 O at 1.92 Å, where Cu had 2 O at 1.85 Å. At a charge of 0, with five unpaired electrons and 86% of the atoms' spin on one Cr, it has 2 O at 1.94 Å, where Cu had 2 O at 1.85 Å.", "These energies put the crystal 77 meV per atom above its competing phases of other formulas, so it is taken as level with them, which narrows the chemical potentials' range or fixes them.", "At a charge of 0 the defect can capture a hole from the valence-band top, which frees 0.78 eV. The atoms then move, by 0.6 amu^½ Å in mass-weighted distance, and give 0.20 eV to phonons, so the emission peaks at 0.58 eV. Of that relaxation, 0.11 eV is the correction for the cell's size, mostly for the ions' polarisation beyond it. The motion and its forces are only those within the cell. By the forces that set off that motion, the phonons' mean energy is 76 meV, and so the Huang–Rhys factor is 2.6. That makes the band 0.29 eV wide at half its height in the cold, and 0.31 eV at 300 K. The two states' parabolas cross 0.42 eV up, which is the classical barrier to capture without light. Any error in HSE06's gap passes into these energies. Stiff modes rule the phonons' mean energy, so the Huang–Rhys factor is a lower bound. This isn't the light of a transition within Cr's own d or f shells, which wasn't calculated. In our tests in GaN, this method's emission peaks were 0.15 to 0.9 eV too low.", "At a charge of +1 and −1 at least one starting structure didn't settle, or rearranged the whole cell, and is left out. Where Cr has a partly filled d or f shell, its levels are less sure, since r²SCAN misplaces such a shell.", "These numbers aren't settled, and are only for information. With the Fermi level at the valence-band top, the formation energy came out at 5.77 eV at a charge of +3.", "O₂ is taken as no richer than at 1000 K and 1 bar, and all else is at 0 K. No growth is in equilibrium with so unstable a crystal. Its own atoms' chemical potentials are on average 0.08 eV higher than those that are used, and one element's may be many times that, which would shift the formation energies, but not the levels."]}, "run_times": {"this_property": ["Our DFT code, r²SCAN single point (8 atoms, 128 k-points): 10 s on 4 vCPUs (Intel Xeon).", "Our DFT code, HSE06 single point with band energies (8 atoms, 243 k-points, bands at 2 k-points): 48 s on 16 vCPUs (Intel Xeon).", "Our DFT code, r²SCAN single point with band energies (8 atoms, 300 k-points, bands at 4 k-points): 9 s on 4 vCPUs (Intel Xeon).", "Our DFT code, r²SCAN DFPT Γ-point phonons, permittivity and Born charges with their ground state (8 atoms, 243 k-points, further k-points of its own for the field's response): 52 s on 16 vCPUs (Intel Xeon).", "pydefect, finite-size charge corrections, 21 runs: 2 to 4 s each on 4 vCPUs, summing to 51 s.", "Its runs, timed or not, include those on the perfect crystal, and any on an element, but not those behind its hull of competing phases."]}}